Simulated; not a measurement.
{"formula": "Sr2AgAu4Al3", "space_group": "P-4m2", "property": "optical response and colour of a metal", "method": {"name": "r²SCAN", "program": "dft", "known_error": "In our tests on 21 metals, its reflectance near 633 nm missed the measured one by 4 percentage points in the median, but by 19 to 28 in copper, TiN and AuAl₂, and in an earlier test by 38 in VN."}, "notes": ["The spectrum is that of independent particles, without local fields or spin–orbit coupling. The free electrons' damping isn't calculated, but taken as 0.1 eV. The transitions between bands are smeared by 0.1 eV, and their lifetimes, which would smooth peaks and dips, are left out.", "A reflectance is a flat surface's at normal incidence, and the colour is that of its mirror reflection in daylight. They and ε are means over polarisations. The film is free-standing and has that mean ε, and the sunlight is AM1.5G. The sphere is far smaller than the wavelength, and a value for a range is a mean over photon energy.", "r²SCAN puts the filled d bands of Au too high, so any transitions from them begin too low, in a true metal by some tenths of an eV.", "The lowest plasmon is taken as the first energy at which ε₁ rises through zero with an ε₂ under 2, or under 5 if that zero is sharp. The strongest peak of energy loss can lie far higher. Over 8 eV ε₁ often grazes zero, so the plasmon can be many eV wide, and another zero could have counted. Its energy hasn't been tested against measurement."], "values": {"unscreened_plasma_energy_of_free_electrons_eV": 5.13, "least_unscreened_plasma_energy_over_polarisations_eV": 3.97, "polarisation_of_plasmon_and_onset": "across c", "lowest_plasmon_eV": 8.29, "interband_onset_eV": null, "reflectance_percent": {"450 nm": 68, "550 nm": 72, "633 nm": 76, "650 nm": 76}, "permittivity_at_633_nm": {"ε1": -15, "ε2": 12}, "interband_ε2": {"0.5 eV": 90, "0.75 eV": 51, "1 eV": 34, "1.25 eV": 26, "1.5 eV": 28, "2 eV": 11, "3 eV": 4.4, "5 eV": 5.2}, "plasmonic_quality_−ε1/ε2_at_633_nm": 1.3, "colour_CIELAB": {"L*": 88, "a*": 0, "b*": 4, "C*": 4}, "sunlight_absorbed_by_an_opaque_piece_percent": 26, "daylight_through_a_10_nm_film_percent": 34, "width_of_hyperbolic_range_eV": 0.0, "absorption_of_a_small_sphere_in_water_um2_per_um3": {"400 to 700 nm": 29, "700 to 1350 nm": 3.7}, "mean_interband_ε2_from_800_to_2500_nm": 41}, "structure": {"cell": {"a": 4.509, "c": 10.712}, "sites": [["Sr", "2g", 0, 0.5, 0.2501], ["Ag", "1a", 0, 0, 0], ["Au", "1c", 0.5, 0.5, 0.5], ["Au", "1d", 0, 0, 0.5], ["Au", "2g", 0, 0.5, 0.8554], ["Al", "1b", 0.5, 0.5, 0], ["Al", "2g", 0, 0.5, 0.6187]], "relaxed_in": "r²SCAN", "starting_structure": "a calculated one from the Alexandria database"}, "ground_state": {"method": "r²SCAN", "program": "dft", "energy_above_hull_meV_per_atom": 45, "magnetic_order": "none"}, "notes_on_the_results": {"notes": ["The free electrons' plasma energy is 5.13 eV (5.6 across c and 4.0 along c). The plasmon is given for light polarised across c, where the crystal conducts best. That polarisation's ε₁ first rises through zero at 4.56 eV, but with an ε₂ of 3.7 that is too damped to count as a plasmon. With such a loss a zero counts only if its width is under a fifth of its energy, and this one's width is 3.02 eV. The lowest zero that is sharp, or has little loss, is the plasmon at 8.29 eV. By axis, the lowest plasmons are: none under 8 eV (a zero at 4.56 eV is too damped) across c and 3.63 eV along c.", "Up to 8 eV, the mean ε₂ of the transitions between bands has a local peak of 5.2 at 5.0 eV. For light polarised across c, the ε₂ of the transitions between bands is already over 1 at 0.3 eV, the lowest energy that is looked at, so no onset is given. A clear window, in which it stays under 1 just above the plasmon, is looked for only where the plasmon lies under 5 eV.", "At 633 nm, depending on the polarisation, it reflects 73% across c and 81% along c, a contrast of 8 points.", "Between 0.5 and 5 eV, a small sphere of it in water absorbs with its most prominent peak at 3.43 eV, where its cross-section for each volume is 100 μm² per μm³ and ε is −3.4 + 3.6i for the polarisation that absorbs most. The sphere's plasmon needs ε₁ near −3.5 and a small ε₂.", "From 3.63 eV to 4.56 eV, ε₁ is negative for one polarisation and positive for another, and that is the widest of several such stretches. But to count as hyperbolic it has to be larger in size than ε₂ in both, and no such range is 0.05 eV wide. Within that stretch it comes nearest at 3.73 eV, where ε is −1.9 + 3.7i across c and 1.1 + 2.1i along c."]}, "run_times": {"this_property": ["r²SCAN single point with independent-particle optics (10 atoms, 294 k-points, 147-point k-mesh for the optics, 138 bands, k·p interpolation between the k-points): 2.4 min on 4 vCPUs (Intel Xeon)."]}}